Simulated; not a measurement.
{"formula": "HfTi3Bi3", "space_group": "R-3", "property": "Bader charges", "method": {"name": "r²SCAN, with Bader's analysis of the density", "program": "our DFT code", "known_error": "In our tests on over 100 crystals, our DFT code's and VASP's mean charges of an element differed by 0.01 e in the median, and by about 0.3 e at most, in perchlorates, where our DFT code's match a calculation with all the electrons."}, "notes": ["A Bader charge is not an oxidation state: in a salt it's usually smaller, and in an alloy it also counts how the atoms share the space.", "Our own script averages the atoms' charges, and gives any maximum of the density on a bond between two like atoms of a non-metal or metalloid to those atoms.", "Electrons between the atoms, as in an electride, count as an atom's unless the density has a maximum there.", "The values leave out spin–orbit coupling.", "The remaining notes are on the crystal's structure and ground state.", "r²SCAN can give a metal moments that are too large, or that the real one lacks, and can choose the wrong order."], "structure": {"cell": {"a": 8, "c": 18.325}, "sites": [["Hf", "6c", 0, 0, 0.1622], ["Ti", "18f", 0.0036, 0.2394, 0.5561], ["Bi", "18f", 0.0097, 0.4047, 0.4042]], "relaxed_in": "r²SCAN", "starting_structure": "a calculated one from the Alexandria database"}, "values": {"mean_charges_e": {"Hf": 1.16, "Ti": 0.82, "Bi": -1.2}, "mean_basin_volumes_Å3": {"Hf": 17.4, "Ti": 15.5, "Bi": 35.1}}, "ground_state": {"method": "r²SCAN", "program": "our DFT code", "energy_above_hull_meV_per_atom": 68, "magnetic_order": "ferromagnetic"}, "run_times": {"this_property": ["Our DFT code, r²SCAN single point with Bader charges (14 atoms, 400 k-points, spin-polarised): 92 s on 16 vCPUs (Intel Xeon)."]}}